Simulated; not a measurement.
{"formula": "Cu3CrF8", "space_group": "C2", "property": "electric field gradients and quadrupole couplings", "method": {"name": "r²SCAN+U (U = 3 eV on Cu and 1 eV on Cr)", "program": "dft", "known_error": "In our tests on 74 crystals, none a known magnet or with a U, 83 quadrupole couplings lay typically 10% from the measured ones, but small ones can be far off, and in four salts with nearly degenerate d orbitals Fe's Mössbauer splittings were mostly 1.6 to 3 times too large."}, "notes": ["The gradients are for atoms at rest. Vzz is the tensor's principal value of largest size. A coupling is the size of eQVzz/h, for the isotope's tabulated quadrupole moment Q (Stone, IAEA, INDC(NDS)-0833, 2021). A site's number counts its element's sites in the structure's order.", "The gradients are those of the magnetic state, whose order, uneven filling of the orbitals or slight distortion can give a site a gradient or an asymmetry that the structure's symmetry forbids. Where it makes a site's atoms differ, the largest is given. An NQR line leaves out the hyperfine field of that order, which would split it.", "The remaining notes are on the crystal's structure and ground state.", "r²SCAN+U can choose the wrong magnetic order, or give one to a crystal that really has none.", "With a U, an order of the d orbitals can distort a crystal far more than it really does."], "caution": "Some of these results are doubtful; see the notes after them.", "structure": {"cell": {"a": 5.307, "b": 9.713, "c": 6.045, "beta": 92.67}, "sites": [["Cu", "2a", 0, 0, 0], ["Cu", "4c", 0.2427, 0.2512, 0.7555], ["Cr", "2b", 0, 0.9897, 0.5], ["F", "2a", 0, 0.1966, 0], ["F", "2a", 0, 0.8003, 0], ["F", "2b", 0, 0.1902, 0.5], ["F", "2b", 0, 0.7928, 0.5], ["F", "4c", 0.2256, 0.004, 0.756], ["F", "4c", 0.2402, 0.4776, 0.7031]], "relaxed_in": "r²SCAN+U (U = 3 eV on Cu and 1 eV on Cr)", "starting_structure": "a calculated one from the Alexandria database"}, "values": {"sites": {"Cu1": {"Vzz_1e21_V_per_m2": -24.2, "asymmetry": 0.32, "Vzz_axis": "at 90° to its shortest bond (to F)", "isotope": "63Cu", "quadrupole_coupling_size_MHz": 129, "highest_NQR_line_MHz": 65.4}, "Cu2": {"Vzz_1e21_V_per_m2": -10.4, "asymmetry": 0.66, "Vzz_axis": "at 90° to its shortest bond (to F)", "isotope": "63Cu", "quadrupole_coupling_size_MHz": 55.3, "highest_NQR_line_MHz": 29.6}, "Cr": {"Vzz_1e21_V_per_m2": -2.55, "asymmetry": 0.13, "isotope": "53Cr", "quadrupole_coupling_size_MHz": 9.24, "highest_NQR_line_MHz": 4.63}, "F1": {"Vzz_1e21_V_per_m2": -10.4, "asymmetry": 0.07}, "F2": {"Vzz_1e21_V_per_m2": -11.5, "asymmetry": 0.37}, "F3": {"Vzz_1e21_V_per_m2": -10.1, "asymmetry": 0.17}, "F4": {"Vzz_1e21_V_per_m2": -9.32, "asymmetry": 0.07}, "F5": {"Vzz_1e21_V_per_m2": 6.25, "asymmetry": 0.94}, "F6": {"Vzz_1e21_V_per_m2": 5.96, "asymmetry": 0.21}}}, "ground_state": {"method": "r²SCAN+U", "program": "dft", "energy_above_hull_meV_per_atom": 103, "magnetic_order": "antiferromagnetic", "kind_of_order_is_decided_in_this_method": false}, "notes_on_the_results": {"notes": ["By Löwdin's projections, Cu1's d orbitals hold 9.18 electrons, and dxy + dx²−y² − (dxz + dyz)/2 − dz² is −0.76, with z along the axis of Vzz; Cu2's d orbitals hold 9.55 electrons, and dxy + dx²−y² − (dxz + dyz)/2 − dz² is −0.39, with z along the axis of Vzz. These counts move charge from anions to cations, so they compare only between sites with like neighbours, and to about 0.03 electron. A positive imbalance makes Vzz more positive, but uneven p orbitals, which aren't counted, often outweigh it.", "At Cr, F1, F2, F3, F4, F5 and F6, a coarser mesh of k-points may change the gradient by up to a quarter, or by 0.04 × 10²¹ V/m² where it is small.", "Where the asymmetry is near 1, Vzz's sign and axis say little.", "The remaining notes are on the crystal's structure and ground state.", "The crystal's relaxation began in space group C222 with 12 atoms in the primitive cell, and didn't keep that symmetry.", "The lowest calculated mixture of competing phases rests on the fitted energy of Cu, with which that metal's compounds are usually off by 0.1 eV for each of its atoms, and seldom by over 0.3. Alloys and other metal-rich compounds of Cu are left out in r²SCAN+U, and one of them might lower the mixture.", "The magnetic order is undecided, since the lowest states are too close to rank with confidence.", "The pattern of the opposed spins is in doubt, since the order that was lowest in rougher runs seems to lack a change of structure by which the ground state gained.", "The electrons with a U may settle in several states, and this is the lowest that a search found in this cell.", "The crystal comes out as a metal with its U, which suits insulators: a U favours moments, and an order of charges or orbitals that would open a gap can be missed."]}, "run_times": {"this_property": ["r²SCAN+U single point with electric field gradients, 2 runs (24 atoms, spin-polarised): 1.8 min (288 k-points) and 2.8 min (576 k-points) on 16 vCPUs (AMD EPYC).", "r²SCAN+U single point (24 atoms, 288 k-points, spin-polarised): 1.9 min on 16 vCPUs (AMD EPYC).", "Together these used 1.7 vCPU-hours."]}}